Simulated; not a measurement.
{"formula": "Tl2MnPaS4", "space_group": "P2/m", "property": "relaxed structure and formation energy", "method": {"name": "r²SCAN", "program": "dft", "known_error": "On compounds of Pa to Cm in our tests, with or without rVV10, it missed over 50 measured formation enthalpies by 0.07 to 0.08 eV per atom and 147 volumes by 2.2% on average. Its competing phases and elements may have used any of our builds. Put on one zero, their energies agreed within 0.13 meV per atom in nine of ten, but about one magnetic run in fifty ended in another state."}, "notes": ["A learned potential took the relaxation's first steps, and DFT finished it. No distortion of lower symmetry was looked for, except any that an order of spins or orbitals brings, so the crystal may be unstable against one.", "The values with spin–orbit coupling rest on a further run, with no atom moved and the spins started along c. All the others leave it out. With Pa to Cm we haven't tested the coupling's effect on the formation energy against measurement, and it can differ much between functionals and between programs.", "The hull is built from a list of measured and predicted phases of these elements, in the same method. Most of those were relaxed by a learned potential and then loosely by DFT, which in a few left the potential's cell as it was.", "In our tests the cohesive energies of 22 transition metals missed by 0.4 eV per atom on average, and a compound carries its elements' errors in proportion.", "In our tests the cohesive energies of Th to Cm missed by up to 1 eV per atom.", "Without spin–orbit coupling, which lowers free atoms of Tl, Pb, Bi and Po, the cohesive energy is too high.", "The states at the Fermi level are averaged over about 0.1 eV.", "A label such as Tl1 counts that element's sites, in the structure's order.", "Our list of phases has no other structure of this formula, so none was compared.", "Few compounds of Pa have been made, so a missing competing phase is likelier than usual.", "A partly filled 5f shell has several states in r²SCAN, and a calculation can end in one that is up to 0.1 eV per atom above the lowest, with another gap and another ranking of the magnetic orders.", "The moments on protactinium are the spins alone, without the orbital moment, which opposes the spin and is usually as large or larger. The real moments on protactinium, and their order, may be quite different, or they may vanish.", "Protactinium has no stable isotope, so this crystal is radioactive.", "Without a U, r²SCAN can turn an insulating sulfide or selenide with moments into a metal, as r²SCAN did GaV₄S₈ in our tests, though most such metals had no gap in HSE06 either.", "r²SCAN can give a metal moments that are too large, or that the real one lacks, and can choose the wrong order."], "values": {"formation_energy_eV_per_atom": -1.132, "energy_above_hull_meV_per_atom": 69, "cohesive_energy_eV_per_atom": 4.33, "band_gap_eV": 0.0, "states_at_fermi_level_per_eV_per_atom": 0.21, "unenhanced_sommerfeld_coefficient_mJ_per_K2_per_mol_of_atoms": 0.49, "density_g_per_cm3": 6.84, "volume_Å3_per_atom": 24.96, "magnetic_order": "antiferromagnetic", "kind_of_order_is_decided_in_this_method": true, "net_moment_μB_per_formula_unit": 0.0, "formation_energy_with_spin_orbit_eV_per_atom": -1.104, "band_gap_with_spin_orbit_eV": 0.0, "states_at_fermi_level_with_spin_orbit_per_eV_per_atom": 0.3, "dimensions_of_bonding": 3, "is_polar": false, "nearest_neighbours_Å": {"Mn–S": 2.62, "Pa–S": 2.66, "Tl–S": 3.24}, "neighbours": {"Tl1": "6 S (4 at 3.27 and 2 at 3.29 Å)", "Tl2": "6 S (4 at 3.24 and 2 at 3.42 Å)", "Mn": "6 S (2 at 2.62 and 4 at 2.64 Å) [MnS₆ octahedron, angles 85 to 95°]", "Pa": "6 S (2 at 2.66 and 4 at 2.72 Å) [PaS₆ octahedron]", "S1": "1 Mn at 2.62 Å, 2 Pa at 2.72 Å and 3 Tl (2 at 3.24 and 1 at 3.29 Å)", "S2": "2 Mn at 2.64 Å, 1 Pa at 2.66 Å and 3 Tl (2 at 3.27 and 1 at 3.42 Å)"}, "shortest_distances_of_other_pairs_Å": {"Tl–Tl": 3.81, "Mn–Pa": 3.81, "Mn–Mn": 3.9, "Pa–Pa": 3.9, "Tl–Mn": 3.91, "Tl–Pa": 3.91}, "lowest_mixture_of_other_formulas": [{"formula": "Tl4PaS4", "space_group": "C2/m", "share_of_atoms": 0.562, "formation_energy_eV_per_atom": -0.994, "structure_is_by_analogy": true}, {"formula": "MnS", "space_group": "F-43m", "share_of_atoms": 0.234, "formation_energy_eV_per_atom": -1.12, "structure_is_from": "the Materials Project"}, {"formula": "MnPa8S17", "space_group": "C2/m", "share_of_atoms": 0.203, "formation_energy_eV_per_atom": -1.866, "structure_is_by_analogy": true}], "energy_above_that_mixture_meV_per_atom": 69}, "structure": {"cell": {"a": 6.543, "b": 3.904, "c": 7.82, "beta": 91.91}, "sites": [["Tl", "1a", 0, 0, 0], ["Tl", "1e", 0.5, 0.5, 0], ["Mn", "1c", 0, 0, 0.5], ["Pa", "1h", 0.5, 0.5, 0.5], ["S", "2m", 0.3345, 0, 0.6944], ["S", "2n", 0.1508, 0.5, 0.3157]], "relaxed_in": "r²SCAN", "before_relaxation": {"source": "a calculated one from the Alexandria database", "space_group": "P2/m", "cell": {"a": 6.351, "b": 3.937, "c": 7.979, "beta": 92.08}, "sites": [["Tl", "1a", 0, 0, 0], ["Tl", "1e", 0.5, 0.5, 0], ["Mn", "1c", 0, 0, 0.5], ["Pa", "1h", 0.5, 0.5, 0.5], ["S", "2m", 0.3362, 0, 0.6866], ["S", "2n", 0.1476, 0.5, 0.3178]]}}, "notes_on_the_results": {"notes": ["Through its 6 S, Tl1 shares faces with 2 Mn, edges with 6 Tl, and corners with 4 Mn and 8 Pa. Through its 6 S, Tl2 shares faces with 2 Pa, edges with 6 Tl, and corners with 8 Mn and 4 Pa. Through its 6 S, Mn shares faces with 2 Tl, edges with 2 Mn and 4 Pa, and corners with 12 Tl. Through its 6 S, Pa shares faces with 2 Tl, edges with 4 Mn and 2 Pa, and corners with 12 Tl.", "The formation energy is relative to hcp Tl, antiferromagnetic δ-Mn (lower in r²SCAN than its usual form), tetragonal Pa and orthorhombic S₈.", "The MnS in the mixture lies 45 meV per atom below its usual form, which is in space group Fm-3m (COD 9008675).", "It has no gap, as the valence and conduction bands overlap, by at least 0.57 eV. r²SCAN puts the filled 5f levels of protactinium too high and the empty ones too low, which can close a gap.", "With spin–orbit coupling it has no gap, as the valence and conduction bands overlap by at least 0.43 eV. Without it there is none, as they overlap by at least 0.57 eV. The two overlaps come from different k-points, so a change in them needn't all be the coupling's."]}, "run_times": {"relaxation_and_ground_state": ["The learned potential PET-OMat, first guess at the structure, which DFT may not use (8 atoms): 10 s on 4 vCPUs (AMD EPYC).", "r²SCAN single point, 5 runs (8 atoms, spin-polarised): from 12 s (48 k-points) to 18 s (180 k-points, light settings) on 4 vCPUs (Intel Xeon), summing to 80 s.", "r²SCAN single point, 12 runs (spin-polarised, light settings): from 4 s (8 atoms, 192 k-points) to 46 s (16 atoms, 90 k-points) on 16 vCPUs, summing to 3.4 min.", "r²SCAN relaxation, 4 runs (spin-polarised): from 24 s (8 atoms, 192 k-points, 9 steps) to 91 s (16 atoms, 224 k-points, 4 steps) on 16 vCPUs (Intel Xeon), summing to 3.5 min.", "r²SCAN single point with band energies, 2 runs (16 atoms, 224 k-points, spin-polarised): 37 s (bands at 30 k-points) and 80 s (bands at 180 k-points) on 16 vCPUs (Intel Xeon).", "r²SCAN single point with density of states (16 atoms, 48 k-points, 384-point k-mesh for the density of states, spin-polarised): 45 s on 16 vCPUs (Intel Xeon).", "r²SCAN+SOC single point with density of states (16 atoms, 48 k-points, 384-point k-mesh for the density of states): 2.8 min on 16 vCPUs (Intel Xeon).", "r²SCAN+SOC single point with band energies (16 atoms, 48 k-points, bands at 15 k-points): 51 s on 16 vCPUs (Intel Xeon).", "Together these used 3.6 vCPU-hours."]}}